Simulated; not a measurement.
{"subject": "Diffusion of one Cr adatom at an A step (with a square microfacet) of Os(0001)", "series": ["Adatoms at an A step (with a square microfacet) of Os(0001), in which the adatom changes", "Cr adatoms at an A step (with a square microfacet) of metals' close-packed faces, in which the substrate's metal changes"], "substrate": "The cell has Os₁₀₈ and one adatom, in 8.19 × 19.40 Å at 90°, and is 24.6 Å high. It was cut from the hcp crystal (a = 2.731 Å in r²SCAN+rVV10, and r²SCAN+rVV10's c/a of 1.578), with close-packed rows along x, and its lowest 54 atoms are held. The slab is the vicinal (1 0 -1 8) face, whose straight steps have no kinks and lie only four or five rows apart. The clean slab was relaxed in each semilocal method, also from one random shake, which found nothing lower by over 0.02 eV. No other reconstruction was tried, whatever the real face does.", "method": {"r²SCAN+rVV10": "Plane-wave PAW in the DFT code, with a cutoff of 570 eV (the middle of a smooth one), 4 × 2 k-points shifted off Γ, Gaussian smearing of 0.15 eV extrapolated to zero, and a dipole correction. Spin is collinear, with a free moment. Each site and saddle is converged to 0.03 eV/Å on DFT's own forces, and each saddle's DFT curvature along its path is negative or nearly zero, unless a doubt says otherwise. Forces had an SCF tolerance of 1e-6 eV an atom, which is looser than the default. Each energy had the default, and the program's search for lower electronic states.", "PBEsol": "Converged in the same way at its own lattice constant (-0.1%), with a cutoff of 420 eV. r²SCAN+rVV10's points didn't give its barriers, so it had a search of its own, from those paths.", "RPBE": "Converged in the same way at its own lattice constant (+1.2%), with a cutoff of 420 eV. r²SCAN+rVV10's points didn't give its barriers, so it had a search of its own, from those paths.", "search": "The learned potential PET-OMat-S v1.0.0, corrected to this case's 124 r²SCAN+rVV10 points, proposed the structures. From 18 unlike places it found 9 sites and traced 6 paths between sites, and 4 exchanges with one surface atom, of which DFT followed the lowest if it came within about 0.6 eV of the hops. Every energy here is DFT's, but which sites a saddle joins, and the stability of each point in other directions, rest on that corrected potential. An exchange that DFT didn't follow can still end far below the adatom's lowest site.", "left_out": "The energies have no zero-point or thermal part, and no spin–orbit coupling. The cell is neutral, and the surface has no defects but those named."}, "known_errors": ["Against 5 measured barriers along steps, r²SCAN+rVV10's median error is 35% (0.27 eV), and against 10 measured Ehrlich–Schwoebel barriers it is 0.15 eV (120% of their mean size), with 0.68 eV the worst. PBEsol's are 39% and 136%, and RPBE's 30% and 98%. Always guessing the median measured value would err by 18% and 0.05 eV (44%), so both miss our marks. It was noticed afterwards that one measured descent probably counts from a trap at the step's brink. Counted so, r²SCAN+rVV10's median error falls to 0.10 eV (85%), which still misses. Real steps have kinks, at which descent can be easier. On flat faces, mostly of metals, r²SCAN+rVV10's barriers have a median error of 26% against 87 measurements, which misses our mark of 20%.", "Against 26 measured adsorption energies of metal atoms, nearly all on metals, r²SCAN+rVV10's median error is 26% (0.53 eV; always guessing the measured median gives 15%), and it binds too strongly in 21. That misses our mark of 10%.", "A harder search from other starts, begun on another potential, was made for 7 random cases of this sort (1 slower one had not ended, and may do worse). It changed none of 27 barriers by over 0.03 eV, and 1 more had a value in only one of the searches. Rearranged structures are only met by chance, and it met one over 0.1 eV below the usual search's lowest in none of those cases.", "In 4 random cases at steps, one more layer with a finer k-mesh and more vacuum changed barriers by a mean of 0.02 eV (4% of their mean size) and at most 0.05 eV, and adsorption energies by a mean of 0.01 eV (1% or less of their mean size) and at most 0.01 eV. It changed one case's Ehrlich–Schwoebel barriers by more, from +0.09 to -0.06 eV by a hop, and from -0.07 to -0.16 by exchange. Wider terraces weren't tried. "], "meanings": "An adsorption energy is from the clean slab and the free atom, and is negative where the atom binds. The terrace's hop runs along the step, between the first and second rows behind the edge's own. A barrier for descending counts from the lowest site at the brink, or from the terrace's if the brink has none. An Ehrlich–Schwoebel barrier is the descent's saddle less that of the terrace's hop. In an exchange the adatom takes the place of an atom of the edge, and pushes it out to the step's foot. Exchange on the terrace and along the foot isn't covered, though on some (100) faces it is the terrace's easier move.", "doubts": ["Some of these results are doubtful; see the notes after them."], "energies_eV": {"barrier for hopping on the terrace": {"r²SCAN+rVV10": 0.177, "PBEsol": 0.402, "RPBE": 0.232}, "barrier for hopping along the step's foot": {"r²SCAN+rVV10": 0.642, "PBEsol": 0.9, "RPBE": 0.682}, "barrier for descending by a hop": {"r²SCAN+rVV10": 0.306, "PBEsol": 0.559, "RPBE": 0.311}, "barrier for descending by exchange": {"PBEsol": 1.11}, "adsorption energy at the step's foot": {"r²SCAN+rVV10": -4.449, "PBEsol": -5.005, "RPBE": -3.943}}, "agreement_between_methods": ["The barrier for hopping along the step's foot spans 0.258 eV among these 3 methods, or 35% of their mean size.", "The adsorption energy at the step's foot spans 1.062 eV among these 3 methods, or 24% of their mean size.", "They agree on the sign of each energy that more than one of them gives."], "rates_per_second": {"about": "At 25, 100, 250 and 400 °C, for crossing one copy of that saddle from the site that its barrier counts from, by transition-state theory with no tunnelling or recrossing. Every method takes r²SCAN+rVV10's prefactors, which treat the adatom alone, on a held slab, as a quantum harmonic oscillator. The prefactors haven't been checked against measurements, and an error of 0.1 eV in a barrier changes a rate 49-fold at 25 °C and 5.6-fold at 400 °C.", "hopping on the terrace": {"prefactor": "2.7e12, 2.7e12, 2.7e12, 2.7e12 (from vibrations of 2.9, 3.0 and 5.3 THz at the site, and 3.1 and 5.5 THz across the saddle)", "r²SCAN+rVV10": "2.8e9, 1.1e10, 5.4e10, 1.3e11", "PBEsol": "4.4e5, 1.0e7, 3.6e8, 2.7e9", "RPBE": "3.3e8, 2.0e9, 1.6e10, 5.0e10", "fastest_over_slowest": "6.4e3, 1.1e3, 1.5e2, 48"}, "hopping along the step's foot": {"prefactor": "5.5e12, 5.5e12, 5.4e12, 5.4e12 (from vibrations of 4.0, 4.3 and 5.6 THz at the site, and 3.0 and 5.9 THz across the saddle)", "r²SCAN+rVV10": "7.8e1, 1.2e4, 3.6e6, 8.5e7", "PBEsol": "3.4e-3, 3.8e0, 1.2e4, 9.9e5", "RPBE": "1.6e1, 3.4e3, 1.5e6, 4.3e7", "fastest_over_slowest": "2.3e4, 3.1e3, 3.1e2, 85"}, "descending by a hop": {"prefactor": "2.3e12, 2.3e12, 2.3e12, 2.3e12 (from vibrations of 2.4, 2.8 and 5.4 THz at the site, and 2.9 and 5.4 THz across the saddle)", "r²SCAN+rVV10": "1.5e7, 1.7e8, 2.6e9, 1.2e10", "PBEsol": "8.1e2, 6.4e4, 9.4e6, 1.5e8", "RPBE": "1.3e7, 1.4e8, 2.3e9, 1.1e10", "fastest_over_slowest": "1.9e4, 2.6e3, 2.7e2, 78"}, "descending by exchange": {"prefactor": "2.7e12, 2.7e12, 2.7e12, 2.7e12 (assumed to be that for hopping on the terrace, so these rates may be tenfold off or more)", "PBEsol": "4.7e-7, 2.8e-3, 5.5e1, 1.3e4"}}, "sites_and_saddles_in_r²SCAN+rVV10": {"terrace site": {"nearest_neighbours_A": "1 Os at 2.55, 2 Os at 2.56", "distance_beyond_the_edge's_row_A": -3.02, "height_over_the_edge's_row_A": 2.01, "most_displaced_atom_of_the_slab": "Os, by 0.07 Å", "adatom's_Bader_charge_e": 0.7, "adatom's_Hirshfeld_moment_muB": 3.88, "cell's_moment_muB": 2.93, "change_in_the_work_function_eV": -0.48, "atoms_around_the_adatom_A": "Cr 0.00 0.00 0.00; Os 0.00 -1.17 -2.27; Os 1.42 1.25 -1.73; Os -1.42 1.25 -1.73; Os 0.00 3.42 -1.28; Os 2.74 -1.11 -2.28; Os -2.74 -1.11 -2.28; Os 0.00 0.90 -3.97"}, "saddle on the terrace": {"energy_over_the_terrace_site_eV": 0.177, "nearest_neighbours_A": "1 Os at 2.54, 1 Os at 2.56, 1 Os at 3.00", "distance_beyond_the_edge's_row_A": -3.52, "height_over_the_edge's_row_A": 2.14, "most_displaced_atom_of_the_slab": "Os, by 0.06 Å", "adatom's_Bader_charge_e": 0.68, "adatom's_Hirshfeld_moment_muB": 4.19, "cell's_moment_muB": 5.87, "change_in_the_work_function_eV": -0.5, "adatom's_rough_share_of_the_motion_along_the_path": 0.98, "atoms_around_the_adatom_A": "Cr 0.00 0.00 0.00; Os 0.89 -0.63 -2.30; Os -0.53 1.78 -1.76; Os -1.86 -0.60 -2.28; Os 2.23 1.74 -1.77; Os -0.49 -2.87 -2.82; Os -3.24 1.74 -1.78"}, "site at the brink": {"energy_over_the_terrace_site_eV": 0.081, "nearest_neighbours_A": "1 Os at 2.57, 2 Os at 2.58", "distance_beyond_the_edge's_row_A": -0.68, "height_over_the_edge's_row_A": 2.06, "most_displaced_atom_of_the_slab": "Os, by 0.06 Å", "adatom's_Bader_charge_e": 0.64, "adatom's_Hirshfeld_moment_muB": 3.92, "cell's_moment_muB": 1.84, "change_in_the_work_function_eV": -0.52, "atoms_around_the_adatom_A": "Cr 0.00 0.00 0.00; Os 0.00 -1.08 -2.33; Os -1.39 1.16 -1.83; Os 1.40 1.16 -1.83; Os -2.73 -1.04 -2.33; Os 2.74 -1.04 -2.33; Os 0.00 0.95 -3.99"}, "saddle of the descent by a hop": {"energy_over_the_terrace_site_eV": 0.386, "nearest_neighbours_A": "2 Os at 2.52", "distance_beyond_the_edge's_row_A": 0.76, "height_over_the_edge's_row_A": 1.99, "most_displaced_atom_of_the_slab": "Os, by 0.04 Å", "adatom's_Bader_charge_e": 0.57, "adatom's_Hirshfeld_moment_muB": 4.17, "cell's_moment_muB": 2.62, "change_in_the_work_function_eV": -0.55, "adatom's_rough_share_of_the_motion_along_the_path": 0.99, "atoms_around_the_adatom_A": "Cr 0.00 0.00 0.00; Os -1.39 -0.30 -2.08; Os 1.39 -0.30 -2.08; Os 0.00 -2.45 -2.58; Os 0.00 -0.46 -4.26; Os -1.37 1.86 -3.72; Os 1.37 1.86 -3.72"}, "site at the step's foot": {"nearest_neighbours_A": "2 Os at 2.60, 2 Os at 2.68, 1 Os at 2.80", "distance_beyond_the_edge's_row_A": 2.33, "height_over_the_edge's_row_A": 0.08, "most_displaced_atom_of_the_slab": "Os, by 0.04 Å", "adatom's_Bader_charge_e": 0.79, "adatom's_Hirshfeld_moment_muB": 3.55, "cell's_moment_muB": 1.9, "change_in_the_work_function_eV": -0.17, "atoms_around_the_adatom_A": "Cr 0.00 0.00 0.00; Os 1.39 -0.10 -2.19; Os -1.39 -0.10 -2.19; Os 1.36 -2.24 -0.58; Os -1.36 -2.24 -0.58; Os 0.00 2.20 -1.73; Os 0.00 -2.43 -2.74; Os 2.73 2.18 -1.76; Os -2.74 2.18 -1.76"}, "saddle along the step's foot": {"energy_over_the_terrace_site_eV": -0.536, "nearest_neighbours_A": "1 Os at 2.49, 1 Os at 2.67, 2 Os at 2.98", "distance_beyond_the_edge's_row_A": 2.7, "height_over_the_edge's_row_A": 0.19, "most_displaced_atom_of_the_slab": "Os, by 0.07 Å", "adatom's_Bader_charge_e": 0.75, "adatom's_Hirshfeld_moment_muB": 4.0, "cell's_moment_muB": 3.09, "change_in_the_work_function_eV": -0.24, "adatom's_rough_share_of_the_motion_along_the_path": 0.98, "atoms_around_the_adatom_A": "Cr 0.00 0.00 0.00; Os 0.00 -0.44 -2.45; Os 0.00 -2.56 -0.77; Os 1.36 1.83 -1.92; Os -1.36 1.83 -1.92; Os 2.73 -0.42 -2.39; Os -2.73 -0.42 -2.39; Os 2.72 -2.57 -0.77; Os -2.73 -2.57 -0.77"}}, "clean_surface": {"work_function_eV": {"r²SCAN+rVV10": 5.12, "PBEsol": 5.11, "RPBE": 4.85}}, "free_atom": {"moment_muB": {"r²SCAN+rVV10": 6.0, "PBEsol": 6.0, "RPBE": 6.0}}, "notes_on_the_results": {"doubts": ["The search in r²SCAN+rVV10 and PBEsol ended with a site or path that DFT hadn't converged and that might change a barrier.", "In r²SCAN+rVV10 the routes are those of an earlier round of the search. The last round's corrected potential lost one of them, or put its site or top at a point that DFT hadn't converged, within 0.1 eV.", "The methods give the adatom unlike spins at its lowest site, with 3.6 μB in r²SCAN+rVV10, 1.8 μB in PBEsol and 2.9 μB in RPBE."]}, "run_times": ["r²SCAN+rVV10 relaxation of a bulk metal in the DFT code (2 atoms): 18 s on 8 vCPUs (AMD EPYC).", "r²SCAN+rVV10 relaxation of a clean slab (108 atoms): 120 s on one H100.", "search for sites and paths on the learned potential PET-OMat-S v1.0.0 (109 atoms): 195 s on 8 vCPUs (Intel Xeon).", "r²SCAN+rVV10 single points that steer the search in the DFT code, 7 runs (109 atoms): 33 to 114 s each on one H100.", "search for sites and paths on the learned potential PET-OMat-S v1.0.0, corrected to the DFT points so far, 18 runs (109 atoms): 228 to 5,900 s each on 8 vCPUs (AMD EPYC, Intel Xeon).", "r²SCAN+rVV10 points that settle a minimum, and its search for lower states, in the DFT code, 5 runs (109 atoms): 103 to 219 s each on one H100.", "r²SCAN+rVV10 points that settle a saddle, and its search for lower states, in the DFT code, 11 runs (109 atoms): 89 to 682 s each on one H100.", "r²SCAN+rVV10 single point of a clean slab, with the search for lower states, in the DFT code (108 atoms): 113 s on one H100.", "r²SCAN+rVV10 states of a free atom in the DFT code (1 atoms): 37 s on 8 vCPUs (AMD EPYC).", "r²SCAN+rVV10 single points for the adatom's vibrations in the DFT code, 6 runs (109 atoms): 82 to 129 s each on one H100.", "PBEsol relaxation of a bulk metal in the DFT code (2 atoms): 9 s on 8 vCPUs (AMD EPYC).", "PBEsol relaxation of a clean slab, 2 runs (108 atoms): 11 to 28 s each on one H100.", "PBEsol single point of a clean slab, with the search for lower states, in the DFT code (108 atoms): 26 s on one H100.", "PBEsol states of a free atom in the DFT code (1 atoms): 10 s on 8 vCPUs (AMD EPYC).", "PBEsol points that settle a minimum, and its search for lower states, in the DFT code, 7 runs (109 atoms): 62 to 110 s each on one H100.", "PBEsol points that settle a saddle, and its search for lower states, in the DFT code, 8 runs (109 atoms): 42 to 224 s each on one H100.", "PBEsol single points that steer the search in the DFT code, 3 runs (109 atoms): 14 to 27 s each on one H100.", "RPBE relaxation of a bulk metal in the DFT code (2 atoms): 9 s on 8 vCPUs (AMD EPYC).", "RPBE relaxation of a clean slab, 2 runs (108 atoms): 13 to 44 s each on one H100.", "RPBE single point of a clean slab, with the search for lower states, in the DFT code (108 atoms): 28 s on one H100.", "RPBE states of a free atom in the DFT code (1 atoms): 10 s on 8 vCPUs (AMD EPYC).", "RPBE points that settle a minimum, and its search for lower states, in the DFT code, 11 runs (109 atoms): 55 to 139 s each on one H100.", "RPBE points that settle a saddle, and its search for lower states, in the DFT code, 5 runs (109 atoms): 62 to 291 s each on one H100.", "RPBE single points that steer the search in the DFT code, 7 runs (109 atoms): 15 to 32 s each on one H100.", "search for sites and paths on the learned potential PET-OMat-S v1.0.0, corrected to the DFT points so far (109 atoms): 992 s on 16 vCPUs (Intel Xeon)."]}